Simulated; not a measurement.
{"formula": "La2Zn4Al3Ge", "space_group": "P-4m2", "property": "electric field gradients and quadrupole couplings", "method": {"name": "r²SCAN", "program": "dft", "known_error": "In our tests on 74 crystals, 83 quadrupole couplings of various elements lay typically 10% from the measured ones, and within 25% four times in five, though small ones can be far off."}, "notes": ["The gradients are for atoms at rest. Vzz is the tensor's principal value of largest size. A coupling is the size of eQVzz/h, for the isotope's tabulated quadrupole moment Q (Stone, IAEA, INDC(NDS)-0833, 2021). A site's number counts its element's sites in the structure's order."], "caution": "Some of these results are doubtful; see the notes after them.", "values": {"sites": {"La": {"Vzz_1e21_V_per_m2": 4.67, "asymmetry": 0.82, "isotope": "139La", "quadrupole_coupling_size_MHz": 23.3, "highest_NQR_line_MHz": 4.63}, "Zn1": {"Vzz_1e21_V_per_m2": -3.65, "asymmetry": 0.0, "isotope": "67Zn", "quadrupole_coupling_size_MHz": 10.8, "highest_NQR_line_MHz": 3.23}, "Zn2": {"Vzz_1e21_V_per_m2": -4.51, "asymmetry": 0.0, "isotope": "67Zn", "quadrupole_coupling_size_MHz": 13.3, "highest_NQR_line_MHz": 3.99}, "Zn3": {"Vzz_1e21_V_per_m2": 2.58, "asymmetry": 0.28, "isotope": "67Zn", "quadrupole_coupling_size_MHz": 7.61, "highest_NQR_line_MHz": 2.25}, "Al1": {"Vzz_1e21_V_per_m2": -3.15, "asymmetry": 0.0, "Vzz_axis": "along c", "isotope": "27Al", "quadrupole_coupling_size_MHz": 11.2, "highest_NQR_line_MHz": 3.35}, "Al2": {"Vzz_1e21_V_per_m2": 0.28, "asymmetry": 0.54, "Vzz_axis": "along c (towards a neighbouring Zn)", "isotope": "27Al", "quadrupole_coupling_size_MHz": 1.0, "highest_NQR_line_MHz": 0.287}, "Ge": {"Vzz_1e21_V_per_m2": -8.72, "asymmetry": 0.0, "isotope": "73Ge", "quadrupole_coupling_size_MHz": 41.3, "highest_NQR_line_MHz": 6.89}}}, "structure": {"cell": {"a": 4.336, "c": 10.579}, "sites": [["La", "2g", 0, 0.5, 0.2483], ["Zn", "1a", 0, 0, 0], ["Zn", "1b", 0.5, 0.5, 0], ["Zn", "2g", 0, 0.5, 0.6357], ["Al", "1c", 0.5, 0.5, 0.5], ["Al", "2g", 0, 0.5, 0.8716], ["Ge", "1d", 0, 0, 0.5]], "relaxed_in": "r²SCAN", "starting_structure": "a calculated one from the Alexandria database"}, "ground_state": {"method": "r²SCAN", "program": "dft", "energy_above_hull_meV_per_atom": 61, "magnetic_order": "none"}, "notes_on_the_results": {"notes": ["By Löwdin's projections, Al1's p orbital along the axis of Vzz holds 1.03 electrons, and the two across it 0.74 each on average; Al2's p orbital along the axis of Vzz holds 1.00 electrons, and the two across it 0.99 each on average. These counts move charge from anions to cations, so they compare only between sites with like neighbours, and to about 0.03 electron. In our tests such counts followed large changes of a gradient, but not always those of about 10%.", "At La, Zn1, Zn2, Zn3 and Ge, a coarser mesh of k-points may change the gradient by up to a quarter, or by 0.04 × 10²¹ V/m² where it is small.", "Where the asymmetry is near 1, Vzz's sign and axis say little."]}, "run_times": {"this_property": ["r²SCAN single point with electric field gradients, 2 runs (10 atoms): 14 s (968 k-points) and 24 s (1,960 k-points) on 16 vCPUs (AMD EPYC).", "r²SCAN single point (10 atoms, 432 k-points): 18 s on 4 vCPUs (AMD EPYC).", "Together these used 11 vCPU-minutes."]}}